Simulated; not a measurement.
{"material": "amorphous In₆₅Hf₂₄Zr₁₁ oxide", "nominal_atomic_percent": {"Hf": 8.97, "In": 24.3, "O": 62.62, "Zr": 4.11}, "how_its_cells_were_made": "The learned potential PET-MAD-S 1.6 cooled 6 melts of about 99 atoms (starting temperature 4100 to 4500 K) at 95 to 280 K/ps, with its pressure corrected to DFT's, to 45% of their starting temperature, and then to 300 K in a few ps. VASP, in r²SCAN+rVV10 without spin, then relaxed each glass's atoms and volume at 0 K. Springs kept the hot anions from pairing. So fast a quench leaves more disorder than a real glass has, and the composition may really crystallise or unmix.", "cells": 6, "density": {"method": "The volume that VASP's r²SCAN+rVV10 gave after the learned potential's quench.", "known_error": "It was 4% from the measured density (root mean square) in 45 oxide glasses and dense films.", "g_per_cm3": 7.33}, "thermal_conductivity": {"method": "Calculated by the harmonic theory of Allen and Feldman, in r²SCAN+rVV10 without spin, by our plane-wave PAW DFT code. That relaxed each cell's atoms again at its volume, to 0.003 eV/Å, and found its force constants by perturbation theory, at 500 eV and Γ. They were interpolated to 4×4×4 wavevectors, with the long-ranged forces of the Born charges. A mode's diffusivity sums its couplings to the others by the heat flux, and we gave that sum's delta function a Gaussian's standard deviation of 1 to 1.1 meV, which is four spacings of the lower half of the modes. The modes have Bose–Einstein statistics, and the structure is frozen at every temperature. Anharmonicity, the long free paths of sound waves, any electrons' heat and a film's interfaces are left out.", "known_error": "It usually reads low, and it failed its check on films. For about 55 bulk oxide glasses at room temperature, it gave a median 0.8 of the measured value, and 0.65 to 1.1 for eight in ten. About a quarter of those were measured as diffusivities, which we multiplied by our own heat capacities. For 19 oxide and nitride films the median was 0.8 too, but that range was 0.5 to 1.6, and it predicted the changes between one laboratory's films no better than assuming none. In–Zn and In–Ga–Zn oxides read 0.45 to 0.75, and no oxide of Hf or Zr could be checked. Other temperatures are nearly unchecked, and the cold values can be much lower still, as Si₃N₄'s was at 100 K.", "numerical_tests": "In tests on three to fourteen oxide cells each, other k-points, a higher cutoff or HSE06 moved the value at 300 K by under 2%. Twice the atoms moved Al₂O₃'s by 2%, and SiO₂'s by −1 ± 8%. VASP's force constants, with our own sum, agreed within 3% in two cells.", "cautions": ["Some of these results are doubtful; see the notes after them."], "at_300_k_w_per_m_k": 0.808, "its_standard_error_over_the_cells": 0.01, "by_cell_at_300_k_w_per_m_k": {"1": 0.817, "2": 0.838, "3": 0.768, "4": 0.813, "5": 0.788, "6": 0.826}, "thermal_diffusivity_at_300_k_mm2_per_s": 0.325, "by_temperature_w_per_m_k": {"100 K": 0.43, "150 K": 0.578, "200 K": 0.684, "250 K": 0.757, "300 K": 0.808, "400 K": 0.87, "500 K": 0.904, "600 K": 0.924}, "notes_on_the_results": {"cautions": ["In cells 2 and 5, the Bragg reflections are near or over our limit for a glass, so there may be some crystalline order."]}}, "minimum_thermal_conductivity": {"method": "Cahill and Pohl's formula, for comparison, with the speeds of sound from Voigt's averages of VASP's r²SCAN+rVV10 elastic constants. For those a learned potential proposed how the ions follow a strain.", "known_error": "For about 75 oxides and nitrides, the value at 300 K was a median 1.0 times the measured one, and 0.7 to 1.6 for eight in ten. Such cells' Young's moduli average about a fifth under the measured ones, so the speeds are probably a tenth low.", "longitudinal_and_transverse_speeds_km_per_s": [4.81, 2.43], "at_300_k_w_per_m_k": 0.88, "at_high_temperature_w_per_m_k": 0.97}, "thermodynamics": {"method": "Our harmonic sums over the same r²SCAN+rVV10 modes of our DFT code, at constant volume.", "known_error": "They weren't checked against measurements. They leave out anharmonicity, expansion, the glass transition and the configurational entropy.", "heat_capacity_j_per_g_k": {"100 K": 0.151, "150 K": 0.22, "200 K": 0.273, "250 K": 0.311, "300 K": 0.339, "400 K": 0.373, "500 K": 0.392, "600 K": 0.403}, "vibrational_entropy_at_300_k_j_per_k_and_mole_of_atoms": 21.8, "zero_point_energy_mev_per_atom": 62.3}, "vibrations": {"method": "Our sums over the same harmonic r²SCAN+rVV10 modes and Allen–Feldman diffusivities of our DFT code, with the cells pooled. A participation ratio is 1 where all atoms share a mode's energy equally.", "known_error": "They weren't checked against measurements. In four cells of various glasses, VASP's wavenumbers agreed within about 5 cm⁻¹ (root mean square). So small a cell describes the lowest band poorly, and overstates a localised mode's participation ratio.", "columns": ["per cent of the modes", "their mean diffusivity in mm²/s", "per cent of the conductivity at 300 K", "their mean participation ratio at Γ", "per cent of the infrared intensity at Γ, by the Born charges of every cell"], "by_wavenumber_per_cm": {"0 to 50": [2.0, 0.767, 6.0, 0.2, 0.2], "50 to 100": [9.6, 0.444, 16.5, 0.27, 1.1], "100 to 150": [11.4, 0.404, 17.5, 0.3, 2.0], "150 to 200": [9.8, 0.357, 12.9, 0.36, 4.6], "200 to 250": [8.6, 0.263, 8.1, 0.37, 6.8], "250 to 300": [7.2, 0.244, 5.9, 0.35, 10.6], "300 to 350": [6.7, 0.251, 5.4, 0.31, 13.3], "350 to 400": [6.7, 0.292, 5.9, 0.3, 14.3], "400 to 450": [7.1, 0.302, 6.0, 0.3, 15.6], "450 to 500": [6.9, 0.295, 5.3, 0.3, 12.2], "500 to 550": [6.5, 0.259, 4.0, 0.28, 7.6], "550 to 600": [5.6, 0.243, 2.9, 0.27, 4.6], "600 to 650": [4.9, 0.228, 2.2, 0.22, 3.1], "650 to 700": [3.7, 0.166, 1.1, 0.16, 2.1], "700 to 750": [2.5, 0.091, 0.4, 0.1, 1.3], "750 to 800": [0.7, 0.024, 0.0, 0.04, 0.4], "800 to 850": [0.1, 0.013, 0.0, 0.02, 0.1], "850 to 900": [0.1, 0.078, 0.0, 0.02, 0.2]}}, "dielectric_response": {"method": "Perturbation theory in r²SCAN+rVV10 by our DFT code, on a shifted 2×2×2 mesh, with the ions' part from the harmonic modes at Γ. One soft mode can dominate that part in a cell, so these are medians over every cell.", "known_error": "These weren't themselves checked against measurements. In 356 oxide cells both constants were a median 2% above those of a method in VASP, whose static constant erred by about 25% against measured oxides. That one was 1.6 to 1.8 times too high for five of nine films with much La or Zr, and only 0.4 to 0.6 of the four highest measured constants, those of Nb₂O₅, SrTa₂O₆, LaLuO₃ and a bismuth borate.", "electronic_dielectric_constant": 4.43, "static_dielectric_constant": 18.5, "mean_born_charges_e": {"Hf": 4.88, "In": 3.33, "O": -2.32, "Zr": 5.02}}, "notes_on_the_results": {"remarks": ["2 of the 6 melts showed Bragg peaks at first, and ended amorphous only when cooled again, faster."]}, "run_times": ["r²SCAN+rVV10 relaxation, perturbation theory with a field and Allen–Feldman sums in our DFT code, 6 runs (99 atoms): 633 to 898 s each on 16 vCPUs (AMD EPYC)."]}